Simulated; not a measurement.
{"formula": "Dy2O3", "space_group": "Ia-3", "property": "relaxed structure and ground state", "method": {"name": "HSEsol", "program": "our DFT code", "in_general": "The crystal is relaxed with density functional theory in our DFT code, a plane-wave PAW code, using HSEsol, a hybrid of PBEsol with a quarter of exact exchange at short range, with spin. DFT starts from a learned potential's guess (PET-MAD or PET-OMat) where that lies near the starting structure, and from the starting structure too where the guess goes far. A few collinear magnetic orders are tried wherever a moment survives, and the relaxation keeps the starting symmetry unless such an order lowers it. All this is at 0 K, for perfectly ordered crystals, without zero-point energy, spin–orbit coupling, a Hubbard U or long-range dispersion forces. Here r²SCAN relaxes each crystal first and searches its magnetic orders. HSEsol then relaxes it again on a coarser k-mesh, and its energy is corrected to the usual mesh by the change that r²SCAN shows between the two. In HSE06, where we tested it, that leaves an error of about 2 meV per atom in an insulator, and up to 20 in a metal. Where both functionals give a crystal no moments and a gap of over 0.15 eV, and r²SCAN shows that the coarser mesh displaces its structure, that is corrected in the same way.", "caveats": ["Holding 4f in the core can leave false steps in formation energy against La and Lu, which keep it in the valence. We haven't measured them in HSEsol. A frozen 4f shell overstates the lanthanides' contraction. In our r²SCAN tests against measured cells, insulators' volumes were typically 2% too large with Pr or Nd and 1 to 2% too small with Dy to Tm, against 0.5% too large with Y, La or Lu.", "HSEsol keeps HSE06's screening length, which HSE06's authors chose partly by its agreement with 13 solids' measured band gaps, and this crystal may have been among them.", "Our PAW files hold the 4f electrons of Dy in the core, as those of a trivalent ion, so its 4f moments and levels are left out unless a method treats that shell by name."]}, "notes": ["Dy is calculated as trivalent, with its 4f electrons held in the core, so their moment and levels are left out. Its PAW file is pslibrary's, regenerated by Quantum ESPRESSO 7.5's atomic code with an added f projector that was set by agreement with VASP.", "Holding 4f in the core can leave false steps in formation energy against La and Lu, which keep it in the valence. We haven't measured them in HSEsol. A frozen 4f shell overstates the lanthanides' contraction. In our r²SCAN tests against measured cells, insulators' volumes were typically 2% too large with Pr or Nd and 1 to 2% too small with Dy to Tm, against 0.5% too large with Y, La or Lu."], "structure": {"cell": {"a": 10.514}, "sites": [["Dy", "8a", 0, 0, 0], ["Dy", "24d", 0.2828, 0, 0.25], ["O", "48e", 0.0987, 0.1409, 0.6296]], "relaxed_in": "HSEsol", "starting_structure": "a calculated one from the Materials Project", "before_relaxation": {"space_group": "Ia-3", "cell": {"a": 10.665}, "sites": [["Dy", "8a", 0, 0, 0], ["Dy", "24d", 0.2821, 0, 0.25], ["O", "48e", 0.0989, 0.1411, 0.6293]]}}, "values": {"volume_Å3_per_atom": 14.53, "density_g_per_cm3": 8.53, "formation_energy_eV_per_atom": -3.815, "band_gap_eV": 5.46, "least_direct_gap_eV": 5.49, "magnetic_order_without_4f_moments": "none"}, "notes_on_the_results": {"notes": ["Relaxed Dy₂O₃: space group Ia-3, 40 atoms in the primitive cell, 14.53 Å³ per atom, 8.53 g/cm³", "Neighbours: Dy1 has 6 O at 2.26 Å [DyO₆ octahedron, angles 80 to 100°]. Dy2 has 6 O (2 at 2.23, 2 at 2.24 and 2 at 2.31 Å). O has 4 Dy at 2.23 to 2.31 Å. The shortest Dy–Dy distance is 3.48 Å.", "Formation energy: −3.815 eV per atom, from hcp Dy (space group P6_3/mmc, with weak antiferromagnetic 5d moments in HSEsol) and O₂ molecules.", "Magnetism: no moments. Dy's 4f moment is left out, since its 4f electrons are held in the core.", "r²SCAN had relaxed the crystal to 14.88 Å³ per atom.", "Band gap (HSEsol): 5.46 eV, indirect, from a point near k = (0.5, 0, 0) to Γ. At their nearest, the two edges' k-points lie 0.30 Å⁻¹ apart. The least direct gap is 5.49 eV, at Γ. On this structure r²SCAN's gap is 4.60 eV, and its least direct gap is 4.62 eV. Here k is in the reciprocal axes of the conventional cell."]}, "run_times": {"this_calculation": ["The learned potential PET-OMat, first guess at the structure, which DFT may not use (40 atoms): 10 s on 4 vCPUs (Intel Xeon).", "Our DFT code, r²SCAN single point, 2 runs (40 atoms): 7 s (3×3×3 k-mesh, spin-polarised) and 7 s (4×4×4 k-mesh) on 16 vCPUs (AMD EPYC).", "Our DFT code, r²SCAN single point, 2 runs (40 atoms): 19 s (2×2×2 k-mesh) and 26 s (4×4×4 k-mesh) on 4 vCPUs (AMD EPYC).", "Our DFT code, r²SCAN relaxation (40 atoms, 3×3×3 k-mesh, 6 steps): 13 s on 16 vCPUs (AMD EPYC).", "Our DFT code, HSEsol relaxation (40 atoms, 2×2×2 k-mesh, 5 steps): 4.3 min on 16 vCPUs (AMD EPYC).", "Our DFT code, r²SCAN single point with band energies, 2 runs (40 atoms, 3×3×3 k-mesh): 7 s (bands at 12 k-points) and 10 s (bands at 26 k-points) on 16 vCPUs (AMD EPYC).", "Our DFT code, HSEsol single point with band energies (40 atoms, 2×2×2 k-mesh, bands at 1 k-point): 89 s on 16 vCPUs (AMD EPYC).", "Together these used 1.8 vCPU-hours."]}}